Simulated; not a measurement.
{"formula": "AgCd2GaS4", "space_group": "Pmn2_1", "property": "point defect", "of": {"defect": "S vacancy", "site": ["S", "4b", 0.2324, 0.6749, 0.6125]}, "method": {"name": "HSE06 supercell at one k-point, with the atoms held where r²SCAN left them after a search in PBEsol, and corrected for its size", "program": "VASP 6.6.1, with our DFT code for the band gap and the permittivities, and pydefect 0.10.1 for the correction", "known_error": "Seven anion vacancies' levels were 0.5 eV from measured ones on average."}, "notes": ["The remaining notes are on the crystal's structure and ground state.", "r²SCAN puts Cu's and Ag's filled d levels too high, so such a compound's gap is typically 0.6 to 1.1 eV too narrow, and can close."], "caution": "Some of these results are doubtful; see the notes after them.", "values": {"host_band_gap_eV": 2.22, "stable_charges": [2, 0], "further_charges_may_be_stable": true, "transition_levels": [{"charges": "+2/0", "above_valence_band_eV": 1.19, "below_conduction_band_eV": 1.03}]}, "structure": {"cell": {"a": 8.178, "b": 6.926, "c": 6.631}, "sites": [["Ag", "2a", 0, 0.1596, 0], ["Cd", "4b", 0.2472, 0.3239, 0.496], ["Ga", "2a", 0, 0.8228, 0.4998], ["S", "2a", 0, 0.1338, 0.6146], ["S", "2a", 0, 0.8201, 0.1557], ["S", "4b", 0.2324, 0.6749, 0.6125]], "relaxed_in": "r²SCAN", "starting_structure": "a measured one from the Crystallography Open Database"}, "ground_state": {"method": "r²SCAN", "program": "our DFT code", "energy_above_hull_meV_per_atom": 0, "magnetic_order": "none"}, "notes_on_the_results": {"notes": ["Charges from +2 to −2 were calculated, in a supercell of 48 atoms whose images lie 9.6 Å apart. There, at one mean-value k-point, away from Γ, VASP relaxed 15 defect structures with PBEsol, and then, with r²SCAN, the best at each charge that the defect held. A relaxation stops, often at its first step in the second functional, once it is predicted to gain under 4 meV more in the first or 8 meV in the second, and that gain is counted. One that runs out of steps may have up to 50 meV left. The size correction (after Kumagai and Oba) uses a static permittivity of 8.8 to 9.2 by axis. Of three sites it is on the one that is lowest at a charge of +2, by 0.10 and 0.22 eV in PBEsol. Its other charges were started only there, and on another site its levels may differ.", "VASP then ran HSE06 on five of the defect's structures and on the perfect cell, with the atoms held. Those are the states that were stable in r²SCAN or might become so, and the hybrid hasn't tested any other charge. The valence-band top is the perfect cell's highest level, moved by r²SCAN's step from its k-point to the true top, and the gap of 2.2 eV is HSE06's by our DFT code.", "As the Fermi level rises through the gap, the defect's charge seems to go from +2 to 0. (+2/0) lies 1.19 eV above the valence-band top and 1.03 eV below the conduction-band bottom. It takes more than one electron at once (negative U), and there the charge +1 lies 0.38 eV higher. No negative state was found to be stable in the gap (though the crossing (0/−1) lies only 0.33 eV inside the conduction band).", "Counting from the valence-band top, the study from r²SCAN's energies, in the same gap, has (+2/0) at 1.04 eV.", "At a charge of +2, its nearest Ga (at first 2.28 Å away) moves about 0.7 Å outwards, its 2 nearest Cd (at first 2.55 Å away) move about 0.75 Å outwards, and its nearest Ag (at first 2.58 Å away) moves about 0.6 Å outwards. At a charge of 0, its nearest Ga (at first 2.28 Å away) moves about 0.35 Å inwards, its 2 nearest Cd (at first 2.55 Å away) move about 0.55 Å inwards, and its nearest Ag (at first 2.58 Å away) moves about 0.65 Å outwards.", "The study in r²SCAN has these doubts, which the hybrid hasn't tested. A separate search, for the crystal's doping limits, found this defect lower, with a formation energy at the valence-band top of 3.94 eV at a charge of −1, though perhaps on another site. So a stable charge or a level may be missing or wrong here."]}, "run_times": {"this_property": ["Our DFT code, r²SCAN single point (16 atoms, 36 k-points): 11 s on 4 vCPUs (AMD EPYC).", "Our DFT code, HSE06 single point (16 atoms, 36 k-points): 1.9 min on 16 vCPUs (AMD EPYC).", "Our DFT code, r²SCAN single point with band energies (16 atoms, 54 k-points, bands at 4 k-points): 26 s on 4 vCPUs (AMD EPYC).", "Our DFT code, r²SCAN DFPT Γ-point phonons, permittivity and Born charges with their ground state (16 atoms, 48 k-points, 180-point k-mesh for the density and further k-points of its own for the field's response): 3.2 min on 16 vCPUs (AMD EPYC).", "pydefect, finite-size charge corrections, 20 runs: 2 to 3 s each on 4 vCPUs (AMD EPYC), summing to 43 s.", "Its runs, timed or not, include those on the perfect crystal, and the semilocal search for the defect's structures."]}}